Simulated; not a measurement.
{"formula": "InAlSe3", "space_group": "P6_1", "property": "band gap under pressure", "method": {"name": "r²SCAN+rVV10, from cells of slightly less and more volume with the shape and atoms relaxed, at 0 K", "program": "dft", "known_error": "In our tests of r²SCAN on nine mostly stiff crystals without moments, the gap's dE/d ln V was on average 1.0 eV from the measured one and its dE/dP 7 meV per GPa, though a soft crystal's error per GPa can be many times that."}, "notes": ["The remaining notes are on the crystal's structure and ground state.", "The gap in r²SCAN+rVV10 is typically 20 to 30% too narrow, by our tests."], "caution": "Some of these results are doubtful; see the notes after them.", "structure": {"cell": {"a": 7.008, "c": 18.724}, "sites": [["In", "6a", 0.0043, 0.3356, 0], ["Al", "6a", 0.0166, 0.3305, 0.6376], ["Se", "6a", 0.0129, 0.7193, 0.0093], ["Se", "6a", 0.0243, 0.6469, 0.3495], ["Se", "6a", 0.0455, 0.3678, 0.1519]], "relaxed_in": "r²SCAN+rVV10", "starting_structure": "a calculated one from the Materials Project"}, "values": {"gap_slope_with_pressure_meV_per_GPa": -16.3, "gap_slope_with_log_volume_eV": 0.54, "least_direct_gap_slope_with_log_volume_eV": -1.53, "hydrostatic_bulk_modulus_GPa": 33.2}, "ground_state": {"method": "r²SCAN+rVV10", "program": "dft", "energy_above_hull_meV_per_atom": 0, "band_gap_eV": 2.14, "magnetic_order": "none"}, "notes_on_the_results": {"notes": ["With 2% less and more volume (steps of 0.02 in ln V), and the shape and atoms relaxed, the pressure changes by +0.70 and −0.63 GPa, which is a bulk modulus of 33.2 GPa. Each 1% of volume changes a by 0.33% and c by 0.34%.", "The r²SCAN+rVV10 gap changes by −11 meV when squeezed and by +11 meV when stretched, so dE/d ln V is 0.54 eV and dE/dP is −16.3 meV per GPa.", "The least direct gap changes by +30 meV when squeezed and by −31 meV when stretched, so its dE/d ln V is −1.53 eV and its dE/dP is 46.2 meV per GPa.", "A slope of under 1 eV in the volume is within the method's error, so even its sign is unsure."]}, "run_times": {"this_property": ["r²SCAN+rVV10 relaxation in a fixed cell, 7 runs (30 atoms, 54 k-points): from 22 s (1 step) to 83 s (5 steps) on 16 vCPUs (AMD EPYC), summing to 5.5 min.", "r²SCAN+rVV10 single point with band energies, 3 runs (30 atoms, 32 k-points): from 22 s (bands at 17 k-points) to 36 s (bands at 27 k-points) on 16 vCPUs (AMD EPYC), summing to 89 s.", "Together these used 1.9 vCPU-hours."]}}